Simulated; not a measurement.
{"formula": "CaY2Au3", "space_group": "P4/mmm", "property": "electric field gradients and quadrupole couplings", "method": {"name": "r²SCAN", "program": "dft", "known_error": "In our tests on 74 crystals, 83 quadrupole couplings of various elements lay typically 10% from the measured ones, and within 25% four times in five, though small ones can be far off."}, "notes": ["Spin–orbit coupling is left out, which can move the gradients at and beside Au. In our tests it moved some heavy elements' by next to nothing, and Bi's in Bi₂Se₃ by over half."], "caution": "Some of these results are doubtful; see the notes after them.", "structure": {"cell": {"a": 3.583, "c": 10.879}, "sites": [["Ca", "1a", 0, 0, 0], ["Y", "2g", 0, 0, 0.3329], ["Au", "1d", 0.5, 0.5, 0.5], ["Au", "2h", 0.5, 0.5, 0.1815]], "relaxed_in": "r²SCAN", "starting_structure": "a calculated one from the Alexandria database"}, "values": {"sites": null}, "ground_state": {"method": "r²SCAN", "program": "dft", "energy_above_hull_meV_per_atom": 33, "magnetic_order": "none"}, "notes_on_the_results": {"notes": ["The gradients are for atoms at rest. Vzz is the tensor's principal value of largest size, in 10²¹ V/m², and η its asymmetry. C_Q is the size of eQVzz/h, for ¹⁹⁷Au, which has spin 3/2 and Q = +547 mb (Stone, IAEA, INDC(NDS)-0833, 2021). A site's number counts its element's sites in the structure's order. None is given as a value, since a gradient at Au didn't settle.", "At Au1, Vzz = −5.70 along c (towards a neighbouring Au) and η = 0, so ¹⁹⁷Au has C_Q = 75.4 MHz and its NQR line at 37.7 MHz.", "The gradient at Au2 didn't settle, since its Vzz of about +0.68 changes by 0.24 on a coarser mesh of k-points.", "By Löwdin's projections, Au1's d orbitals hold 9.61 electrons, and dxy + dx²−y² − (dxz + dyz)/2 − dz² is 0.00, with z along the axis of Vzz. These counts move charge from anions to cations, so they compare only between sites with like neighbours, and to about 0.03 electron. A positive imbalance makes Vzz more positive, but uneven p orbitals, which aren't counted, often outweigh it.", "Vzz at other sites: Ca −0.77, Y +0.16.", "At another element's site that isn't called unsure, a coarser mesh of k-points may change the gradient by up to a quarter, or by 0.04 × 10²¹ V/m² where it is small."]}, "run_times": {"this_property": ["r²SCAN single point with electric field gradients (6 atoms, 2,890 k-points, 800 eV cutoff): 26 s on 16 vCPUs (Intel Xeon).", "r²SCAN single point with electric field gradients (6 atoms, 1,296 k-points, 800 eV cutoff): 42 s on 4 vCPUs (AMD EPYC).", "r²SCAN single point (6 atoms, 588 k-points): 12 s on 4 vCPUs (AMD EPYC).", "Together these used 11 vCPU-minutes."]}}